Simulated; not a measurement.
{"formula": "SrMnPF", "space_group": "P4/nmm", "property": "magnetic ordering temperature, exchange couplings and magnons", "method": {"name": "r²SCAN linear response, with a classical Monte Carlo", "program": "The DFT code and UppASD 6.0.2"}, "notes": ["The spins are turned slightly, with all the electrons free to relax, and the energy is mapped on E = −Σ J e·e over pairs of unit vectors, so a positive J favours parallel spins.", "The Curie–Weiss temperature is much rougher than an ordering temperature, and can have the wrong sign where couplings compete.", "A coupling's neighbours are the number of such pairs that an atom of its first site has, on average.", "With the same couplings, quantum spins S would have mean-field and Curie–Weiss temperatures (S + 1)/S times as large as these classical ones.", "The remaining notes are on the crystal's structure and ground state.", "r²SCAN can choose the wrong magnetic order, or give one to a crystal that really has none."], "caution": "Some of these results are doubtful; see the notes after them.", "values": {"neel_temperature_K": 197, "mean_field_temperature_K": 1110, "curie_weiss_temperature_K": -3060, "model_keeps_the_order": true, "magnon_bandwidth_meV": 136, "fastest_magnon_speed_km_per_s": 31, "mean_spins_with_what_they_induce_μB": {"Mn": 4.36}, "chief_couplings": [{"pair": "Mn–Mn", "distance_Å": 2.86, "neighbours": 4, "spins": "opposed", "J_meV": -132.7}, {"pair": "Mn–Mn", "distance_Å": 4.04, "neighbours": 4, "spins": "parallel", "J_meV": -66.6}, {"pair": "Mn–Mn", "distance_Å": 5.71, "neighbours": 4, "spins": "parallel", "J_meV": 3.4}]}, "structure": {"origin_choice": 2, "cell": {"a": 4.038, "c": 8.968}, "sites": [["Sr", "2c", 0.25, 0.25, 0.3419], ["Mn", "2a", 0.75, 0.25, 0], ["P", "2c", 0.25, 0.25, 0.8455], ["F", "2b", 0.75, 0.25, 0.5]], "relaxed_in": "r²SCAN", "starting_structure": "a calculated one from the Materials Project"}, "ground_state": {"method": "r²SCAN", "program": "dft", "energy_above_hull_meV_per_atom": 0, "magnetic_order": "antiferromagnetic"}, "notes_on_the_results": {"notes": ["In this calculation it is an insulator.", "All of one atom's couplings add up to: Mn +288 meV. In such a sum each counts as positive where it favours this order. The model fades them out between 7 and 14 Å, and each sum is of the faded ones, though the chief couplings are given whole. In the model, parallel spins lie 539 meV per spin above this order, with the structure held.", "This order isn't quite stable in the model, but cooling it in UppASD finds nothing that is lower by a thousandth of its energy.", "In one direction its order has next to no stiffness, since its layers or chains are hardly coupled or since couplings cancel, and a lone layer or chain of such spins never quite orders. So the Monte Carlo's figure is only an estimate: the temperature at which the order spreads across the finite sample that was simulated, or across one of its layers. Whether and where the real crystal orders would depend on its anisotropy and on quantum fluctuations, which are left out. Couplings that oppose this order cancel 49% of those that favour it. The Monte Carlo's figure is sensitive to errors in that share.", "The magnons are from linear spin-wave theory without anisotropy. The long waves' speed in the slowest direction couldn't be settled.", "The response is on a k-mesh of 128 points, with a smearing of 0.05 eV.", "For Cr, Mn, Fe and Ni, r²SCAN's couplings are usually too strong (judging by Alaei et al., arXiv:2504.15764). Classical spins order too low, which partly hides that in the temperature.", "The remaining notes are on the crystal's structure and ground state.", "Without a U, the gap in r²SCAN of a compound with moments on an open d shell can be several times too narrow."]}, "run_times": {"this_property": ["r²SCAN single point (8 atoms, 100 k-points, spin-polarised, light settings): 8 s on 4 vCPUs (AMD EPYC).", "r²SCAN single point with exchange couplings (8 atoms, 128 k-points, spin-polarised): 3.3 min on 4 vCPUs (Intel Xeon).", "UppASD, classical Heisenberg Monte Carlo temperature scan with the model's ground state and spin waves (2 spins and 158 couplings per cell, supercells of some thousands of spins): 2.8 min on 2 vCPUs (Intel Xeon).", "UppASD, classical Heisenberg Monte Carlo temperature scan with the model's ground state and spin waves, repeated with runs 16 times as long (2 spins and 158 couplings per cell, supercells of some thousands of spins): 16 min on 4 vCPUs (AMD EPYC).", "Together these used 85 vCPU-minutes."]}}